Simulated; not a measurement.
{"material": "amorphous Sb₆Se₉₄", "family": "infrared chalcogenide glasses", "design": {"base": "Se", "second": "Sb", "second_percent": 6, "third": null, "third_percent": 0, "fourth": null, "fourth_percent": 0}, "nominal_atomic_percent": {"Sb": 6.0, "Se": 94.0}, "method": "One cell of this glass, which learned potentials quenched from the melt and DFT then relaxed. One cell's values scatter about the glass's. The melts were cooled under a load, which was chosen to bring six trial glasses near their measured densities. So fast a quench leaves more disorder than a real glass has, and the composition may really crystallise or unmix. VASP then calculated the cells in r²SCAN+rVV10 at one k-point, without spin. A cell counts as relaxed if no force is over 0.15 eV/Å. A learned potential proposes how the ions follow a strain or a field, and directions in which it slides are pinned. That can leave one cell's modulus a fifth too high. The moduli are Voigt's averages, an upper bound. Neighbours are counted within 0.4 Å of the sum of their covalent radii but not across four-membered rings, and their means are over the atoms. The mean bond length averages each kind of bond's median. The formation energy is from the elements' crystals and molecules, whose runs had their own cutoff and k-meshes, with no correction. The electrons' responses are plain r²SCAN's. The spectrum is of independent electrons on a finer mesh, with the empty bands raised by HSE06's shift. Tauc's line is fitted where α is 100,000 to 400,000 per cm. The index is at 1550 nm, from that spectrum alone. The index leaves out the defects' absorption, below the Tauc gap or under 0.25 eV in r²SCAN. A nearly gapless cell's index can be a fifth from the others'.", "check_against_measurements": {"summary": "Against measurements on chalcogenide films and glasses, this method's mean error, and its root-mean-square error in a change, were: density 3% low and 4% (32 cases, and 1 with no value); Young's modulus 14% low and 20% (32 cases); index 7% high and 11% (18 cases); dielectric constant κ 4% high and 24% (8 cases, and 2 with no value); Tauc gap 22% low and 29% (27 cases). Over amorphous materials of all sorts, they were 1% high and 2% for 50 bond lengths, and 1% high and 13% for 53 coordination numbers. Between like materials the Tauc gap did no better than predicting no change. There were too few cases to judge dielectric constant κ. No formation energy or thermal conductivity was compared.", "properties": {"density": {"bar": "met", "least_change_taken_as_resolved": "10%"}, "Young's modulus": {"bar": "missed, with an error in a change of 20%, against a bar of 13% and 44% for predicting no change", "least_change_taken_as_resolved": "22%"}, "refractive index": {"bar": "missed, with an error in a change of 11%, against a bar of 3.5% and 22% for predicting no change", "least_change_taken_as_resolved": "13%"}, "mean bond length": {"bar": "missed, with an error in a change of 2.7% among films, against a bar of 2% and 22% for predicting no change", "least_change_taken_as_resolved": "4%"}, "mean coordination number": {"bar": "missed, with an error in a change of 13% (15% among films), against a bar of 10% and 69% for predicting no change", "least_change_taken_as_resolved": "17%"}}, "failed": {"Tauc gap, between like materials": "an error in a change of 29%, against a bar of 9% and 24% for predicting no change"}}, "atoms_in_the_cell": {"Sb": 6, "Se": 94}, "density_g_per_cm3": 4.394, "youngs_modulus_gpa": 14.085, "mean_coordination": 2.08, "mean_bond_length_angstrom": 2.407, "formation_energy_ev_per_atom": 0.058, "bulk_modulus_gpa": 11.407, "shear_modulus_gpa": 5.442, "failures": [], "structure_from_the_learned_potential": {"cubic_cell_side_angstrom": 14.494, "positions_angstrom": {"Sb": [[12.937, 13.272, 7.763], [6.302, 0.548, 7.459], [6.92, 2.612, 4.198], [12.851, 9.318, 7.769], [4.684, 7.208, 5.347], [12.305, 14.093, 13.154]], "Se": [[0.088, 11.301, 8.169], [1.506, 5.276, 2.377], [3.24, 13.268, 6.071], [5.467, 10.611, 3.264], [4.214, 5.945, 12.315], [12.248, 5.17, 12.592], [0.6, 4.17, 11.293], [3.808, 9.577, 5.947], [9.037, 3.811, 13.83], [11.717, 3.934, 3.404], [4.258, 0.428, 9.168], [9.279, 2.145, 1.054], [6.051, 4.694, 13.109], [13.596, 6.908, 4.829], [5.463, 12.687, 6.285], [3.903, 7.557, 1.692], [8.256, 10.956, 14.424], [2.972, 5.769, 6.669], [0.072, 8.554, 1.001], [6.304, 0.968, 14.082], [14.446, 0.676, 8.744], [7.038, 11.82, 11.022], [5.878, 8.625, 10.414], [7.053, 2.635, 9.283], [12.7, 2.153, 9.516], [6.042, 13.986, 1.374], [9.626, 13.945, 5.494], [1.829, 10.729, 2.639], [9.595, 6.106, 1.845], [14.25, 0.28, 1.808], [6.512, 7.524, 7.096], [7.021, 14.121, 10.741], [8.035, 7.343, 0.468], [12.403, 2.495, 5.163], [8.224, 10.419, 6.824], [0.029, 0.772, 12.552], [10.358, 6.75, 8.068], [0.927, 7.704, 10.113], [2.826, 3.718, 3.524], [3.657, 12.121, 2.901], [9.284, 11.929, 8.262], [8.856, 13.63, 2.431], [2.297, 12.204, 13.188], [5.319, 0.636, 3.297], [8.257, 4.63, 5.846], [5.49, 5.869, 2.299], [5.03, 2.273, 5.95], [10.967, 13.732, 3.608], [2.81, 1.808, 0.006], [10.886, 3.27, 12.495], [2.701, 13.302, 8.35], [13.023, 4.27, 8.496], [9.119, 10.605, 4.641], [3.682, 5.871, 8.901], [6.295, 11.492, 13.237], [2.097, 0.19, 1.596], [11.039, 4.611, 7.193], [1.167, 7.209, 3.71], [13.301, 12.903, 0.776], [9.006, 7.941, 12.973], [3.595, 3.472, 9.044], [13.321, 11.628, 4.473], [10.571, 6.621, 10.368], [4.942, 8.167, 12.536], [12.769, 7.076, 1.187], [9.378, 7.067, 3.951], [1.361, 2.015, 4.162], [4.211, 0.669, 13.037], [9.362, 13.004, 0.223], [11.518, 2.42, 1.625], [8.979, 1.758, 5.674], [2.954, 9.215, 8.118], [13.819, 13.754, 5.352], [1.355, 13.64, 11.525], [13.164, 8.522, 10.211], [4.477, 10.299, 9.529], [0.849, 10.479, 4.788], [0.934, 6.402, 12.031], [14.283, 7.222, 7.049], [2.727, 3.205, 11.217], [13.883, 9.778, 13.538], [9.24, 1.848, 9.279], [1.445, 10.134, 12.515], [10.769, 8.993, 4.316], [12.768, 12.189, 11.449], [8.449, 6.202, 11.387], [6.916, 5.246, 7.642], [0.056, 3.134, 5.808], [5.284, 9.391, 1.263], [10.214, 10.201, 9.689], [5.272, 4.12, 0.773], [9.209, 0.509, 11.242], [13.475, 5.1, 0.128], [10.591, 11.192, 11.72]]}}, "structure_relaxed_by_dft": {"cubic_cell_side_angstrom": 14.551, "positions_angstrom": {"Sb": [[12.972, 13.352, 7.783], [6.341, 0.613, 7.498], [6.895, 2.488, 4.21], [12.927, 9.385, 7.846], [4.587, 7.097, 5.32], [12.431, 14.192, 13.163]], "Se": [[0.087, 11.392, 8.224], [1.444, 5.366, 2.437], [3.49, 13.274, 6.025], [5.452, 10.612, 3.205], [4.201, 6.004, 12.285], [12.289, 5.235, 12.675], [0.59, 4.193, 11.342], [3.811, 9.519, 5.927], [9.06, 3.895, 13.895], [11.608, 3.909, 3.504], [4.332, 0.39, 9.24], [9.292, 2.153, 1.023], [6.022, 4.725, 13.125], [13.677, 6.91, 4.971], [5.628, 12.593, 6.393], [3.887, 7.61, 1.639], [8.348, 11.0, 14.428], [2.94, 5.674, 6.747], [0.073, 8.596, 0.987], [6.348, 1.004, 14.209], [14.431, 0.749, 8.749], [7.133, 11.847, 11.042], [5.95, 8.7, 10.405], [7.151, 2.538, 9.265], [12.74, 2.178, 9.681], [6.147, 13.95, 1.351], [9.522, 13.818, 5.456], [1.785, 10.763, 2.659], [9.618, 6.119, 1.837], [14.318, 0.396, 1.746], [6.518, 7.479, 6.972], [7.177, 14.163, 10.804], [8.045, 7.339, 0.402], [12.388, 2.447, 5.22], [8.208, 10.44, 6.918], [0.147, 0.768, 12.617], [10.412, 6.785, 8.063], [0.91, 7.772, 10.242], [2.782, 3.824, 3.622], [3.645, 12.131, 2.865], [9.337, 11.902, 8.346], [8.911, 13.671, 2.358], [2.398, 12.302, 13.235], [5.312, 0.443, 3.277], [8.292, 4.524, 5.773], [5.485, 5.935, 2.259], [4.989, 2.241, 5.994], [10.985, 13.751, 3.651], [2.846, 1.89, 0.034], [10.912, 3.354, 12.559], [2.694, 13.548, 8.236], [13.046, 4.278, 8.659], [9.192, 10.645, 4.768], [3.745, 5.891, 8.948], [6.382, 11.568, 13.26], [2.127, 0.276, 1.591], [11.121, 4.631, 7.242], [1.142, 7.278, 3.768], [13.324, 13.054, 0.816], [8.923, 7.974, 12.944], [3.681, 3.506, 9.199], [13.381, 11.654, 4.515], [10.576, 6.72, 10.361], [4.959, 8.222, 12.493], [12.779, 7.182, 1.171], [9.306, 7.046, 3.954], [1.289, 2.118, 4.19], [4.285, 0.746, 13.117], [9.431, 13.077, 0.13], [11.5, 2.418, 1.678], [8.868, 1.614, 5.756], [2.964, 9.232, 8.111], [13.871, 13.796, 5.365], [1.425, 13.675, 11.554], [13.222, 8.605, 10.32], [4.512, 10.328, 9.495], [0.876, 10.545, 4.85], [0.876, 6.419, 12.124], [14.44, 7.343, 7.147], [2.731, 3.24, 11.34], [14.048, 9.835, 13.549], [9.383, 1.933, 9.32], [1.586, 10.198, 12.583], [10.731, 8.912, 4.465], [12.879, 12.268, 11.463], [8.425, 6.213, 11.346], [7.031, 5.269, 7.591], [14.496, 3.181, 5.853], [5.292, 9.429, 1.187], [10.261, 10.198, 9.839], [5.172, 4.204, 0.718], [9.379, 0.493, 11.252], [13.423, 5.132, 0.204], [10.698, 11.308, 11.802]]}}, "run_times": ["melt and quench on a learned NEP in LAMMPS, and an anneal on PET-MAD-S 1.6, 6 runs (100 atoms): 700 to 732 s each on 4 vCPUs (Intel Xeon).", "r²SCAN+rVV10 relaxation in VASP, 6 runs (100 atoms): 692 to 1,727 s each on 16 vCPUs (AMD EPYC, Intel Xeon).", "r²SCAN response to a field in VASP, 4 runs (100 atoms): 1,828 to 3,746 s each on 16 vCPUs (AMD EPYC, Intel Xeon).", "r²SCAN+rVV10 force constants in VASP, 3 runs (100 atoms): 477 to 1,543 s each on 16 vCPUs (AMD EPYC, Intel Xeon).", "r²SCAN+rVV10 elastic constants in VASP, 6 runs (100 atoms): 804 to 1,468 s each on 16 vCPUs (AMD EPYC, Intel Xeon).", "HSE06 levels in VASP, 4 runs (100 atoms): 191 to 447 s each on 16 vCPUs (AMD EPYC, Intel Xeon).", "r²SCAN optical spectrum in VASP, 4 runs (100 atoms): 431 to 1,025 s each on 16 vCPUs (AMD EPYC, Intel Xeon).", "r²SCAN+rVV10 force constants in VASP, with no result: 467 s on 16 vCPUs (AMD EPYC)."]}